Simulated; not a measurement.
{"formula": "MgIn", "space_group": "I4_1/amd", "property": "electric field gradients and quadrupole couplings", "method": {"name": "r²SCAN", "program": "dft", "known_error": "In our tests on 74 crystals, 83 quadrupole couplings of various elements lay typically 10% from the measured ones, and within 25% four times in five, though small ones can be far off."}, "notes": ["The gradients are for atoms at rest. Vzz is the tensor's principal value of largest size. A coupling is the size of eQVzz/h, for the isotope's tabulated quadrupole moment Q (Stone, IAEA, INDC(NDS)-0833, 2021).", "Spin–orbit coupling is left out, which can move the gradients at and beside In. In our tests it moved some heavy elements' by next to nothing, and Bi's in Bi₂Se₃ by over half."], "caution": "Some of these results are doubtful; see the notes after them.", "structure": {"origin_choice": 2, "cell": {"a": 4.43, "c": 9.372}, "sites": [["Mg", "4a", 0, 0.75, 0.125], ["In", "4b", 0, 0.25, 0.375]], "relaxed_in": "r²SCAN", "starting_structure": "a calculated one from the Alexandria database"}, "values": {"sites": {"Mg": {"Vzz_1e21_V_per_m2": -0.11, "asymmetry": 0.0, "isotope": "25Mg", "quadrupole_coupling_size_MHz": 0.534, "highest_NQR_line_MHz": 0.16}, "In": {"Vzz_1e21_V_per_m2": 5.53, "asymmetry": 0.0, "Vzz_axis": "along c", "isotope": "115In", "quadrupole_coupling_size_MHz": 103, "highest_NQR_line_MHz": 17.2}}}, "ground_state": {"method": "r²SCAN", "program": "dft", "energy_above_hull_meV_per_atom": 21, "magnetic_order": "none"}, "notes_on_the_results": {"notes": ["By Löwdin's projections, In's p orbital along the axis of Vzz holds 0.79 electrons, and the two across it 0.97 each on average. These counts move charge from anions to cations, so they compare only between sites with like neighbours, and to about 0.03 electron. In our tests an imbalance of under 0.2 electron followed the gradient poorly.", "At Mg, a coarser mesh of k-points may change the gradient by up to a quarter, or by 0.04 × 10²¹ V/m² where it is small.", "The remaining notes are on the crystal's structure and ground state.", "The crystal lies 21 meV per atom above another structure of this formula, a measured one (COD 1538230) in space group P4/mmm."]}, "run_times": {"this_property": ["r²SCAN single point with electric field gradients (4 atoms, 11,664 k-points): 13 s on 16 vCPUs (Intel Xeon).", "r²SCAN single point with electric field gradients (4 atoms, 4,500 k-points): 21 s on 4 vCPUs (Intel Xeon).", "r²SCAN single point (4 atoms, 2,304 k-points): 19 s on 4 vCPUs (Intel Xeon).", "Together these used 6.1 vCPU-minutes."]}}